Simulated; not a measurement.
{"formula": "K2SeO4", "space_group": "Fddd", "property": "refractive index and optical absorption", "method": {"name": "r²SCAN by independent particles, moved to HSE06's gap, without excitons, local fields, phonons or spin–orbit coupling", "program": "dft", "known_error": "In our tests on 54 crystals with direct gaps over 1.2 eV, it missed the refractive index measured below the gap by 3% on average, while Abbe numbers were about a quarter too high, and absorption near the edge was often only half the measured."}, "notes": ["The remaining notes are on the crystal's structure and ground state.", "The gap in r²SCAN is typically 20 to 30% too narrow, by our tests."], "values": {"refractive_index_at_long_wavelengths": 1.56, "electronic_permittivity": 2.42, "refractive_index_at_589_nm": 1.57, "refractive_index_at_589_nm_by_polarisation": {"along a": 1.57, "along b": 1.58, "along c": 1.56}, "birefringence_at_long_wavelengths": 0.013, "birefringence_at_589_nm": 0.014, "abbe_number": 59, "onset_of_direct_absorption_at_1_per_μm_eV": 6.78, "onset_above_band_gap_eV": 0.93, "onset_of_direct_absorption_at_10_per_μm_eV": 7.11, "direct_absorption_at_589_nm_per_μm": 0, "efficiency_of_an_ideal_solar_cell_0.5_μm_thick_by_direct_absorption_percent": 0.0}, "measured": ["Measured on K2SeO4 (Pnma): refractive index 1.539 (at 589 nm, middle principal value).", "Measured on K2SeO4 (orthorhombic, Pnma): refractive index 1.545 (at 589 nm, greatest principal value, 298 K).", "Measured on K2SeO4 (Pnma): refractive index 1.545 (at 589 nm, greatest principal value).", "Measured on K2SeO4 (orthorhombic, Pnma): refractive index 1.539 (at 589 nm, middle principal value, 298 K).", "Measured on K2SeO4 (orthorhombic, Pnma): refractive index 1.5417 (single crystal, at 486 nm, least principal value).", "Measured on K2SeO4 (Pnma): refractive index 1.5446 (at 589 nm, greatest principal value).", "Measured on K2SeO4 (orthorhombic, Pnma): refractive index 1.5478 (single crystal, at 434 nm, least principal value)."], "structure": {"origin_choice": 2, "cell": {"a": 6.675, "b": 10.933, "c": 14.042}, "sites": [["K", "16f", 0.125, 0.4433, 0.125], ["Se", "8a", 0.125, 0.125, 0.125], ["O", "32h", 0.0178, 0.2859, 0.4412]], "relaxed_in": "r²SCAN", "starting_structure": "a guess, made by putting other elements into another crystal's structure, and relaxing or resizing it with learned potentials"}, "ground_state": {"method": "r²SCAN", "program": "dft", "energy_above_hull_meV_per_atom": 14, "magnetic_order": "none"}, "notes_on_the_results": {"notes": ["Every transition is moved up by 1.24 eV, which makes the least direct gap 5.91 eV, as in HSE06. The band gap in HSE06 is 5.85 eV, and without phonons nothing is absorbed between the two.", "The transition across r²SCAN's least direct gap, at Γ, is forbidden or nearly so: its Kane energy 2|p|²/m is under 0.01 eV. The first transition at that point whose mean Kane energy is 1 eV or more lies 0.91 eV higher.", "Direct absorption that is under 1 per μm, but can still matter in a thick piece, begins at the least direct gap of 5.91 eV.", "Some polarisation reaches 1 per μm at 6.60 eV, and at 6.85 eV all of them do, a spread of 0.25 eV. By axis, it is first reached at 6.60 eV along a, 6.85 eV along b and 6.80 eV along c.", "Up to 13 eV, the mean ε₂, smoothed by 0.1 eV, has peaks of 2.3 at 8.6 eV, 2.8 at 10.9 eV and 3.4 at 12.0 eV.", "The onsets share the error of HSE06's gap. In our tests on crystals other than halides to which it gave 4 to 6 eV, HSE06 missed 14 measured band gaps by 0.4 eV on average, nearly always too narrow, and 28 edges of absorption by as much, either way.", "The remaining notes are on the crystal's structure and ground state.", "The crystal lies 14 meV per atom above another structure of this formula, a measured one (COD 2106358) in space group Pnma."]}, "run_times": {"this_property": ["HSE06 single point with band energies (14 atoms, 3×3×3 k-mesh, bands at 6 k-points): 17 s on 16 vCPUs (Intel Xeon).", "r²SCAN single point with independent-particle optics (14 atoms, 60 k-points, 30-point k-mesh for the optics, 109 bands, k·p interpolation between the k-points): 46 s on 4 vCPUs (Intel Xeon).", "r²SCAN single point with independent-particle optics (14 atoms, 60 k-points, 1 k-point for the optics, 31 empty bands): 16 s on 4 vCPUs (Intel Xeon).", "Together these used 8.7 vCPU-minutes."]}}